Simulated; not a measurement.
{"formula": "LiMgPO4", "space_group": "Pnma", "property": "the electronic and static permittivities, Born charges and optical vibrations at Γ", "method": {"name": "the dielectric response, starting from the crystal as relaxed in LDA", "program": "our DFT code", "run_in": "LDA", "as_run": ["Our DFT code calculated the response to a field and the vibrations at Γ by perturbation theory in LDA, for the relaxed crystal."], "by_quantity": ["birefringence: LDA, of the electrons alone, at long wavelengths; in size", "refractive index: LDA, of the electrons alone, at long wavelengths"], "in_general": "Perturbation theory gives the electronic permittivity and, except in most magnets, the Born charges. Where it can't take the ground state's functional, another stands in. Harmonic vibrations give the ions' part. Against measurements, r²SCAN's electronic permittivity was typically 5% off (HSE06's 2%), at worst 31% high or 66% low, and the top frequency 3%. Across 120 crystals, r²SCAN's static permittivity was typically 4% off below 20, and 21% above. Our DFT code gives the electrons' response and force constants. A repeat uses VASP. Our own scripts take slopes where runs give only forces or Berry phases, impose symmetry and sum rules, find the modes, and apply Gonze and Lee's formulas."}, "notes": ["Our DFT code calculated the response to a field and the vibrations at Γ by perturbation theory in LDA, for the relaxed crystal."], "values": {"electronic_permittivity": 2.75, "static_permittivity": 7.1, "refractive_index": 1.657, "birefringence": 0.022, "lowest_optical_vibration_at_Γ_in_cm⁻¹": 122, "highest_vibration_at_Γ_without_the_longitudinal_shift_in_cm⁻¹": 1149, "highest_vibration_at_Γ_with_the_longitudinal_shift_in_cm⁻¹": 1187}, "structure": {"cell": {"a": 10.001, "b": 5.807, "c": 4.619}, "sites": [["Li", "4a", 0, 0, 0], ["Mg", "4c", 0.2235, 0.25, 0.4826], ["P", "4c", 0.4067, 0.25, 0.9174], ["O", "4c", 0.0497, 0.25, 0.7038], ["O", "4c", 0.4012, 0.25, 0.2467], ["O", "8d", 0.1658, 0.5412, 0.278]], "relaxed_in": "LDA", "starting_structure": "a measured one from the Crystallography Open Database"}, "notes_on_the_results": {"notes": ["Electronic permittivity ε∞, with the ions held: 2.72 along a, 2.73 along b and 2.79 along c, with a mean of 2.75. Well below the gap and above the vibrations, the mean gives a refractive index of 1.657, and the birefringence is 0.022.", "Born charges in e, as means over directions: Li +1.08 (principal values +0.77, +1.15 and +1.31), Mg +2.14, P +3.24, O1 −1.59 (principal values −2.15, −1.32 and −1.30), O2 −1.60 (principal values −2.36, −1.23 and −1.22), O3 −1.63 (principal values −2.22, −1.46 and −1.21).", "Static permittivity, with the ions free and the cell held: 6.99 along a, 7.15 along b and 7.27 along c, with a mean of 7.14. Of the 4.39 that the ions add to the mean, 0.48 comes from the vibration at 401 cm⁻¹ (kinetic energy 57% Mg, 26% O and 16% Li), 0.42 from that at 397 cm⁻¹ (38% Mg, 31% O and 31% Li) and 0.42 from that at 229 cm⁻¹ (63% Li and 27% O). The lowest vibration that adds 0.1 or more is at 217 cm⁻¹ (94% Li), and adds 0.10. The polar vibrations' mean frequency, weighted by what each adds and taken over inverse squares, is 335 cm⁻¹.", "Optical vibrations at Γ, without the longitudinal shift, run from 122 to 1149 cm⁻¹, and number 81. The lowest one's kinetic energy is 50% O, 28% P and 13% Li, and the highest one's 56% O and 42% P. With the field that a long polar wave brings, the highest frequency in any direction is 1187 cm⁻¹."]}, "run_times": {"this_calculation": ["Our DFT code, LDA DFPT Γ-point phonons, permittivity and Born charges with their ground state (28 atoms, 36 k-points, further k-points of its own for the field's response): 26 s on 16 vCPUs (AMD EPYC)."]}}